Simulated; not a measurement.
{"formula": "Sc4Pd2Cu3", "space_group": "C2/m", "property": "Bader charges", "method": {"name": "r²SCAN, with Bader's analysis of the density", "program": "our DFT code", "known_error": "In our tests on over 100 crystals, our DFT code's and VASP's mean charges of an element differed by 0.01 e in the median, and by about 0.3 e at most, in perchlorates, where our DFT code's match a calculation with all the electrons."}, "notes": ["Sites are numbered by element in the order of the structure's list, and are given only where an element's atoms differ by 0.05 e or more.", "A Bader charge is not an oxidation state: in a salt it's usually smaller, and in an alloy it also counts how the atoms share the space.", "Our own script averages the atoms' charges, and gives any maximum of the density on a bond between two like atoms of a non-metal or metalloid to those atoms.", "Electrons between the atoms, as in an electride, count as an atom's unless the density has a maximum there."], "values": {"mean_charges_e": {"Sc": 1.52, "Pd": -1.62, "Cu": -0.95}, "charges_of_unlike_sites_e": {"Cu1": -1.33, "Cu2": -0.76}, "mean_basin_volumes_Å3": {"Sc": 11.3, "Pd": 24.8, "Cu": 18.8}}, "structure": {"cell": {"a": 8.505, "b": 4.344, "c": 8.306, "beta": 99.61}, "sites": [["Sc", "4i", 0.0542, 0, 0.3366], ["Sc", "4i", 0.348, 0, 0.1087], ["Pd", "4i", 0.2773, 0, 0.7561], ["Cu", "2a", 0, 0, 0], ["Cu", "4i", 0.3576, 0, 0.4535]], "relaxed_in": "r²SCAN", "starting_structure": "a calculated one from the Alexandria database"}, "ground_state": {"method": "r²SCAN", "program": "our DFT code", "energy_above_hull_meV_per_atom": 86, "magnetic_order": "none"}, "run_times": {"this_property": ["Our DFT code, r²SCAN single point with Bader charges (9 atoms, 576 k-points): 14 s on 16 vCPUs (AMD EPYC)."]}}